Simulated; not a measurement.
{"formula": "Cs2C3HO3N3·2H2O", "space_group": "Imm2", "property": "elastic stiffness", "method": {"name": "r²SCAN, from the stresses under strains of about 1% with the atoms relaxed, at 0 K", "program": "dft", "known_error": "In our tests of r²SCAN on semiconductors and insulators without moments, the bulk modulus was typically 6% from the measured one (167 crystals), and the shear modulus 4%, mostly too high (57)."}, "notes": ["The constants are the independent ones, in Voigt's notation, with x along a and y in the plane of a and b.", "The first three moduli are a polycrystal's, as Hill's means of Reuss's and Voigt's bounds, and they give the sound speeds and the Debye temperature. The hydrostatic bulk modulus is a single crystal's, in the limit of zero pressure. The minimum conductivity is Cahill's estimate of what vibrations alone would carry in the same solid fully disordered, at high temperature, and isn't the crystal's.", "Cahill's estimate counts every atom, as if the stiff vibrations within a molecule carried heat like the rest, so it may be far too high.", "An elastically stable crystal can still have unstable vibrations.", "The remaining notes are on the crystal's structure and ground state.", "The gap in r²SCAN is typically 20 to 30% too narrow, by our tests."], "caution": "Some of these results are doubtful; see the notes after them.", "values": {"bulk_modulus_GPa": 22.8, "shear_modulus_GPa": 8.8, "young_modulus_GPa": 23.5, "poisson_ratio": 0.33, "elastically_stable": true, "elastic_constants_GPa": {"C11": 25.0, "C12": 17.6, "C13": 8.9, "C22": 40.8, "C23": 11.4, "C33": 79.2, "C44": 7.1, "C55": 4.8, "C66": 5.6}, "density_g_per_cm3": 2.93, "hydrostatic_bulk_modulus_GPa": 21.0, "bulk_modulus_bounds_GPa": [21.0, 24.5], "shear_modulus_bounds_GPa": [7.0, 10.6], "universal_anisotropy_index": 2.7, "bulk_over_shear_modulus": 2.57, "young_moduli_along_x_y_z_GPa": [17.2, 28.1, 75.1], "linear_compressibilities_along_x_y_z_per_TPa": [30.9, 9.0, 7.86], "longitudinal_sound_speed_km_per_s": 3.43, "transverse_sound_speed_km_per_s": 1.74, "mean_sound_speed_km_per_s": 1.95, "debye_temperature_K": 243, "minimum_lattice_thermal_conductivity_W_per_m_K": 0.68}, "structure": {"cell": {"a": 4.054, "b": 17.995, "c": 6.668}, "sites": [["Cs", "4d", 0, 0.3537, 0], ["C", "2a", 0, 0, 0.2811], ["C", "4d", 0, 0.0669, 0.9854], ["O", "2a", 0, 0, 0.4706], ["O", "4d", 0, 0.1258, 0.8815], ["O", "4d", 0, 0.2836, 0.531], ["N", "2a", 0, 0, 0.885], ["N", "4d", 0, 0.0671, 0.185], ["H", "2a", 0, 0, 0.7316], ["H", "8e", 0.189, 0.3138, 0.4902]], "relaxed_in": "r²SCAN", "starting_structure": "a calculated one from the Open Quantum Materials Database"}, "ground_state": {"method": "r²SCAN", "program": "dft", "energy_above_hull_meV_per_atom": 3, "magnetic_order": "none"}, "notes_on_the_results": {"notes": ["The crystal is so anisotropic that its polycrystal's shear modulus, and what follows from that, is only a rough guide."]}, "run_times": {"this_property": ["r²SCAN relaxation in a fixed cell for the elastic constants, 7 runs (18 atoms, 96 k-points): from 19 s (4 steps) to 40 s (6 steps) on 16 vCPUs (Intel Xeon), summing to 3.2 min."]}}